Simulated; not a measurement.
{"formula": "Fe4OF7", "space_group": "P2_1", "property": "refractive index and optical absorption", "method": {"name": "r²SCAN+U by independent particles, moved to HSE06's gap, without excitons, local fields, phonons or spin–orbit coupling", "program": "dft", "known_error": "We have no test on magnets, and in our tests on 54 other crystals with direct gaps over 1.2 eV, it missed the refractive index measured below the gap by 3% on average."}, "notes": ["In a magnet one shift for all transitions is crude, and those within an ion's own shell, which colour many such crystals, are missing.", "The onsets share the error of HSE06's gap. In our tests on 44 magnetic insulators of 3d metals, HSE06 missed the measured gap, mostly an edge of absorption, by 0.7 eV on average, and was usually too wide.", "Coordinates of k are in the reciprocal axes of the conventional cell.", "The remaining notes are on the crystal's structure and ground state.", "In our tests on five chlorides and bromides, the gap in r²SCAN with a U was up to 1.5 eV too narrow. We have tested no fluoride, whose gap may be several eV too narrow.", "r²SCAN+U can choose the wrong magnetic order, or give one to a crystal that really has none."], "caution": "Some of these results are doubtful; see the notes after them.", "values": {"refractive_index_at_long_wavelengths": 1.7, "electronic_permittivity": 2.89, "refractive_index_at_589_nm": 1.76, "refractive_index_at_589_nm_by_polarisation": {"at 20° from c": 1.67, "along b": 1.71, "at 20° from a": 1.9}, "birefringence_at_long_wavelengths": 0.14, "birefringence_at_589_nm": 0.23, "abbe_number": null, "onset_of_direct_absorption_at_1_per_μm_eV": 2.16, "onset_above_band_gap_eV": 0.44, "onset_of_direct_absorption_at_10_per_μm_eV": 3.01, "direct_absorption_at_589_nm_per_μm": 0.34, "efficiency_of_an_ideal_solar_cell_0.5_μm_thick_by_direct_absorption_percent": 7.3}, "structure": {"cell": {"a": 6.472, "b": 4.698, "c": 9.425, "beta": 90.05}, "sites": [["Fe", "2a", 0.1042, 0, 0.1363], ["Fe", "2a", 0.1247, 0.9622, 0.6343], ["Fe", "2a", 0.3707, 0.5036, 0.871], ["Fe", "2a", 0.3721, 0.4808, 0.3786], ["O", "2a", 0.1123, 0.6763, 0.781], ["F", "2a", 0.1107, 0.2644, 0.9704], ["F", "2a", 0.1282, 0.2691, 0.4821], ["F", "2a", 0.1318, 0.6882, 0.2728], ["F", "2a", 0.3555, 0.1894, 0.2187], ["F", "2a", 0.3597, 0.7993, 0.0303], ["F", "2a", 0.3789, 0.7746, 0.5284], ["F", "2a", 0.385, 0.1818, 0.7311]], "relaxed_in": "r²SCAN+U (U = 2.5 eV on Fe)", "starting_structure": "a calculated one from the Alexandria database"}, "ground_state": {"method": "r²SCAN+U", "program": "dft", "energy_above_hull_meV_per_atom": 38, "magnetic_order": "antiferromagnetic"}, "notes_on_the_results": {"notes": ["Every transition is moved up by 0.59 eV, which makes the least direct gap 1.72 eV, as in HSE06. That is also its band gap.", "The transition across r²SCAN+U's least direct gap, at the zone-boundary point k = (0, 0.5, 0), is forbidden or nearly so: its Kane energy 2|p|²/m is under 0.01 eV. No transition at that point up to 3.0 eV higher has a mean Kane energy of 1 eV.", "Direct absorption that is under 1 per μm, but can still matter in a thick piece, begins at the least direct gap of 1.72 eV.", "Some polarisation reaches 1 per μm at 1.99 eV, and each has done so by 2.14 eV. But they don't all reach it at once until 3.52 eV.", "Up to 9 eV, the mean ε₂, smoothed by 0.1 eV, has peaks of 2.0 at 3.1 eV, 1.6 at 3.9 eV, 1.1 at 4.9 eV and 1.3 at 7.0 eV.", "Light of 589 nm lies above the direct gap, so the index there is the real part of a complex one, which we haven't tested and which can change fast with the wavelength. The mean index rises by 0.0725 from 656 to 486 nm, for an Abbe number of 10.6, which doesn't count, since the crystal absorbs at or near those wavelengths.", "Sunlight (AM1.5G) offers 21.9 mA/cm² above the band gap of 1.72 eV, of which a film 500 nm thick on a mirror, with no reflection at its front, absorbs 5.7. With only the radiative loss of a perfect absorber with that gap, a film's efficiency would be 7.3%.", "The remaining notes are on the crystal's structure and ground state.", "Another structure of this formula, one from the Materials Project in space group Cm, lies 7 meV per atom below the crystal."]}, "run_times": {"this_property": ["HSE06 single point with band energies (24 atoms, 32 k-points, bands at 4 k-points, spin-polarised): 89 s on 16 vCPUs (AMD EPYC).", "r²SCAN+U single point with independent-particle optics (24 atoms, 140 k-points, 70-point k-mesh for the optics, 225 bands, k·p interpolation between the k-points, spin-polarised): 3.8 min on 16 vCPUs (Intel Xeon).", "r²SCAN+U single point with independent-particle optics (24 atoms, 140 k-points, 1 k-point for the optics, 71 empty bands, spin-polarised): 7.5 min on 16 vCPUs (Intel Xeon).", "Together these used 3.4 vCPU-hours."]}}